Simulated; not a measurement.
{"formula": "Ba4BiAsBr2", "space_group": "P2/m", "property": "electric field gradients and quadrupole couplings", "method": {"name": "r²SCAN+rVV10", "program": "dft", "known_error": "In our tests on 74 crystals, 83 quadrupole couplings of various elements lay typically 10% from the measured ones, and within 25% four times in five, though small ones can be far off."}, "notes": ["The gradients are for atoms at rest. Vzz is the tensor's principal value of largest size. A coupling is the size of eQVzz/h, for the isotope's tabulated quadrupole moment Q (Stone, IAEA, INDC(NDS)-0833, 2021, and for Bi arXiv:2503.19488). A site's number counts its element's sites in the structure's order. The gradients are calculated with harder PAW data than usual, which can change the gradients at elements other than Bi by about a tenth.", "Spin–orbit coupling is left out, which can move the gradients at and beside Bi. In our tests it moved some heavy elements' by next to nothing, and Bi's in Bi₂Se₃ by over half.", "The remaining notes are on the crystal's structure and ground state.", "The ground state's two gaps alone don't show whether spin–orbit coupling has inverted the bands.", "Without spin–orbit coupling, the gap in r²SCAN+rVV10 of a compound of Pb, Bi or Po can be far wider than the real one, as it is in PbTe and Bi₂Te₃.", "With spin–orbit coupling a gap in r²SCAN+rVV10 is usually too narrow, unless the bands are inverted, so it needn't be nearer the real one than the gap without."], "values": {"sites": {"Ba1": {"Vzz_1e21_V_per_m2": 4.85, "asymmetry": 0.21, "isotope": "137Ba", "quadrupole_coupling_size_MHz": 27.7, "highest_NQR_line_MHz": 13.9}, "Ba2": {"Vzz_1e21_V_per_m2": 4.91, "asymmetry": 0.1, "isotope": "137Ba", "quadrupole_coupling_size_MHz": 28.0, "highest_NQR_line_MHz": 14.0}, "Bi": {"Vzz_1e21_V_per_m2": 12.4, "asymmetry": 0.26, "Vzz_axis": "at 57° to its shortest bond (to Ba)", "isotope": "209Bi", "quadrupole_coupling_size_MHz": 126, "highest_NQR_line_MHz": 21.0}, "As": {"Vzz_1e21_V_per_m2": 3.42, "asymmetry": 0.36, "isotope": "75As", "quadrupole_coupling_size_MHz": 25.8, "highest_NQR_line_MHz": 13.1}, "Br1": {"Vzz_1e21_V_per_m2": -4.74, "asymmetry": 0.44, "isotope": "79Br", "quadrupole_coupling_size_MHz": 35.3, "highest_NQR_line_MHz": 18.2}, "Br2": {"Vzz_1e21_V_per_m2": -3.38, "asymmetry": 0.46, "isotope": "79Br", "quadrupole_coupling_size_MHz": 25.2, "highest_NQR_line_MHz": 13.1}}}, "structure": {"cell": {"a": 8.231, "b": 4.901, "c": 8.514, "beta": 110.2}, "sites": [["Ba", "2m", 0.2268, 0, 0.7321], ["Ba", "2n", 0.2318, 0.5, 0.2563], ["Bi", "1a", 0, 0, 0], ["As", "1f", 0, 0.5, 0.5], ["Br", "1e", 0.5, 0.5, 0], ["Br", "1g", 0.5, 0, 0.5]], "relaxed_in": "r²SCAN+rVV10", "starting_structure": "a calculated one from the Alexandria database"}, "ground_state": {"method": "r²SCAN+rVV10", "program": "dft", "energy_above_hull_meV_per_atom": 38, "magnetic_order": "none"}, "notes_on_the_results": {"notes": ["By Löwdin's projections, Bi's p orbital along the axis of Vzz holds 1.34 electrons, and the two across it 1.32 each on average. These counts move charge from anions to cations, so they compare only between sites with like neighbours, and to about 0.03 electron. In our tests an imbalance of under 0.2 electron followed the gradient poorly."]}, "run_times": {"this_property": ["r²SCAN+rVV10 single point with electric field gradients (8 atoms, 120 k-points, 800 eV cutoff): 2.4 min on 4 vCPUs (Intel Xeon).", "r²SCAN+rVV10 single point (8 atoms, 120 k-points): 16 s on 4 vCPUs (AMD EPYC).", "Together these used 10 vCPU-minutes."]}}